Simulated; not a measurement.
{"formula": "Li2IrO3", "space_group": "C2/m", "property": "the optical frequencies, with the atoms that move in each", "method": {"name": "lattice dynamics at Γ, starting from the crystal as relaxed in r²SCAN", "program": "our DFT code", "run_in": "r²SCAN", "as_run": ["Our DFT code calculated the vibrations at Γ from displacements in r²SCAN, for the relaxed crystal, in its magnetic order and averaged over that order's domains."], "in_general": "The harmonic frequencies at the zone centre of the primitive cell are calculated in the ground state's own method and magnetic order, for a metal or an insulator. They leave out the longitudinal shift, anharmonicity and the rest of the zone, so they can't show that a crystal is stable. Against 15 or more crystals' measurements, r²SCAN's and HSE06's highest frequency was typically 2 or 3% off, more if soft. Our DFT code gives the force constants, or VASP the forces on displaced atoms, from which our own scripts take them. The scripts impose the crystal's symmetry and the acoustic sum rule, and find the modes."}, "notes": ["Our DFT code calculated the vibrations at Γ from displacements in r²SCAN, for the relaxed crystal, in its magnetic order and averaged over that order's domains."], "values": {"lowest_optical_vibration_at_Γ_in_cm⁻¹": 169, "highest_vibration_at_Γ_without_the_longitudinal_shift_in_cm⁻¹": 625}, "structure": {"cell": {"a": 5.051, "b": 8.872, "c": 5.097, "beta": 108.97}, "sites": [["Li", "2a", 0, 0, 0], ["Li", "2d", 0, 0.5, 0.5], ["Li", "4g", 0, 0.3426, 0], ["Ir", "4h", 0, 0.17, 0.5], ["O", "4i", 0.2334, 0, 0.7318], ["O", "8j", 0.25, 0.1702, 0.2613]], "relaxed_in": "r²SCAN", "starting_structure": "a calculated one from the Open Quantum Materials Database"}, "notes_on_the_results": {"notes": ["Optical vibrations at Γ in cm⁻¹, each with the element that has the largest share of its kinetic energy: 169 (91% Ir), 191 (88% Ir), 205 (88% Ir), 205 (95% Li), 209 (94% Li), 246 (76% Li), 287 (84% O), 296 (93% Li), 300 (79% O), 305 (79% O), 308 (82% Li), 328 (99% Li), 340 (75% Li), 341 (95% Li), 345 (88% O), 345 (71% O), 353 (64% Li), 390 (81% Li), 396 (86% Li), 402 (100% O), 424 (87% Li), 458 (92% O), 477 (91% O), 498 (81% O), 504 (76% O), 509 (85% O), 520 (87% O), 522 (94% O), 534 (92% O), 535 (100% O), 550 (100% O), 553 (66% O), 625 (100% O). In a polar crystal these are the transverse frequencies.", "Each element's frequency in cm⁻¹, if one of its atoms moved in every primitive cell, all in step, with the other atoms held, as a root mean square over sites and directions: Li 336, Ir 226 and O 454. The root mean square of all the frequencies at Γ, with the three acoustic ones as zero, is 386 cm⁻¹."]}, "run_times": {"this_calculation": ["Our DFT code, r²SCAN finite-difference Γ-point phonons with their ground state (24 atoms, 210 k-points, spin-polarised): 49 min on 16 vCPUs (AMD EPYC)."]}}